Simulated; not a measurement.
{"formula": "Ca3IrSi3", "space_group": "Cmcm", "property": "relaxed structure and formation energy", "method": {"name": "r²SCAN", "program": "dft", "known_error": "On alloys and other crystals with few anions or none in our tests, it missed measured formation enthalpies by 0.05 eV per atom and volumes by 1.5% on average. Its competing phases and elements may have used any of our builds. Put on one zero, their energies agreed within 0.13 meV per atom in nine of ten, but about one magnetic run in fifty ended in another state."}, "notes": ["A learned potential took the relaxation's first steps, and DFT finished it. No distortion of lower symmetry was looked for, except any that an order of spins or orbitals brings, so the crystal may be unstable against one.", "The values with spin–orbit coupling rest on a further run, with no atom moved. All the others leave it out.", "The hull is built from a list of measured and predicted phases of these elements, in the same method. Most of those were relaxed by a learned potential and then loosely by DFT, which in a few left the potential's cell as it was.", "In our tests the cohesive energies of 22 transition metals missed by 0.4 eV per atom on average, and a compound carries its elements' errors in proportion.", "The states at the Fermi level are averaged over about 0.1 eV.", "A label such as Ca1 counts that element's sites, in the structure's order.", "The formation energy is relative to fcc Ca, fcc Ir and diamond Si.", "Our list of phases has no other structure of this formula, so none was compared."], "values": {"formation_energy_eV_per_atom": -0.694, "energy_above_hull_meV_per_atom": 50, "cohesive_energy_eV_per_atom": 4.61, "band_gap_eV": 0.0, "states_at_fermi_level_per_eV_per_atom": 0.43, "unenhanced_sommerfeld_coefficient_mJ_per_K2_per_mol_of_atoms": 1.0, "density_g_per_cm3": 4.52, "volume_Å3_per_atom": 20.82, "magnetic_order": "none", "formation_energy_with_spin_orbit_eV_per_atom": -0.691, "band_gap_with_spin_orbit_eV": 0.0, "states_at_fermi_level_with_spin_orbit_per_eV_per_atom": 0.42, "dimensions_of_bonding": 3, "is_polar": false, "nearest_neighbours_Å": {"Ir–Si": 2.47, "Si–Si": 2.52, "Ca–Si": 2.99}, "neighbours": {"Ca1": "7 Si (2 at 3.00, 4 at 3.09 and 1 at 3.17 Å), 2 Ir at 3.28 Å and 6 Ca at 3.63 Å", "Ca2": "6 Si (2 at 2.99, 2 at 3.07 and 2 at 3.08 Å), 3 Ir (1 at 3.20 and 2 at 3.47 Å) and 5 Ca (2 at 3.44 and 3 at 3.63 Å)", "Ir": "4 Si at 2.47 Å and 8 Ca (2 at 3.20, 2 at 3.28 and 4 at 3.47 Å)", "Si1": "2 Si at 2.52 Å (115° apart) and 7 Ca (4 at 2.99, 2 at 3.00 and 1 at 3.17 Å)", "Si2": "2 Ir at 2.47 Å, 2 Si at 2.52 and 2.63 Å and 6 Ca (2 at 3.07, 2 at 3.08 and 2 at 3.09 Å)"}, "lowest_mixture_of_other_formulas": [{"formula": "CaSi", "space_group": "Cmcm", "share_of_atoms": 0.464, "formation_energy_eV_per_atom": -0.609, "structure_is_from": "the Materials Project"}, {"formula": "Ca3Ir4Si4", "space_group": "I-43m", "share_of_atoms": 0.393, "formation_energy_eV_per_atom": -0.969, "structure_is_from": "the Materials Project"}, {"formula": "Ca5Si3", "space_group": "I4/mcm", "share_of_atoms": 0.143, "formation_energy_eV_per_atom": -0.564, "structure_is_from": "the Materials Project"}], "energy_above_that_mixture_meV_per_atom": 50}, "structure": {"cell": {"a": 4.17, "b": 10.66, "c": 13.111}, "sites": [["Ca", "4c", 0, 0.0161, 0.25], ["Ca", "8f", 0, 0.2723, 0.6027], ["Ir", "4a", 0, 0, 0], ["Si", "4c", 0, 0.3134, 0.25], ["Si", "8f", 0, 0.44, 0.0876]], "relaxed_in": "r²SCAN", "before_relaxation": {"source": "a calculated one from the Alexandria database", "space_group": "Cmcm", "cell": {"a": 4.18, "b": 10.686, "c": 13.182}, "sites": [["Ca", "4c", 0, 0.0159, 0.25], ["Ca", "8f", 0, 0.2734, 0.6026], ["Ir", "4a", 0, 0, 0], ["Si", "4c", 0, 0.3125, 0.25], ["Si", "8f", 0, 0.439, 0.0884]]}}, "notes_on_the_results": {"notes": ["The relaxed crystal is itself among the listed phases, one from Alexandria.", "No lower state came from starting with parallel or opposed spins."]}, "run_times": {"relaxation_and_ground_state": ["The learned potential PET-MAD, first guess at the structure, which DFT may not use (14 atoms): 12 s on 4 vCPUs (AMD EPYC).", "r²SCAN single point, 2 runs (14 atoms): 16 s (180 k-points, light settings) and 25 s (40 k-points, spin-polarised) on 4 vCPUs (AMD EPYC).", "r²SCAN single point, 8 runs: from 9 s (14 atoms, 324 k-points) to 19 s (28 atoms, 90 k-points, spin-polarised, light settings) on 16 vCPUs (AMD EPYC), summing to 1.9 min.", "r²SCAN relaxation (14 atoms, 180 k-points, 6 steps): 15 s on 16 vCPUs (AMD EPYC).", "r²SCAN single point with band energies (14 atoms, 180 k-points, bands at 147 k-points): 15 s on 16 vCPUs (AMD EPYC).", "r²SCAN single point with density of states (14 atoms, 96 k-points, 768-point k-mesh for the density of states): 17 s on 16 vCPUs (AMD EPYC).", "r²SCAN+SOC single point with density of states (14 atoms, 96 k-points, 768-point k-mesh for the density of states): 44 s on 16 vCPUs (AMD EPYC).", "Together these used 58 vCPU-minutes."]}}